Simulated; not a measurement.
{"material": "amorphous SiO₂/largely crystalline HfO₂ with an oxide layer of 75% Nb and 25% Ca", "family": "dipole layers between amorphous silica and largely crystalline hafnia", "design": {"dopant": "Ca", "codopant": "Nb", "share": 75}, "added_cations_1e14_per_cm2": {"Ca": 1.81, "Nb": 5.44}, "method": "Learned potentials made this structure. NEP89 quenched the two films, and PET-MAD relaxed them, and then, with every mass set to 25 u, melted the middle of the stack at 5000 K, held it at 3200 K for 4.5 ps, cooled it to 1400 K in 9 ps and then to 100 K, and relaxed it. r²SCAN at 500 eV (PAW, Γ point, dipole correction) then relaxed it for up to 12 steps, towards 0.12 eV/Å. Atoms tagged 0 stayed where the potentials put them, and those tagged 2 moved as one body. The undoped stacks' and crystalline oxides' values were calculated beforehand in the DFT code, with the same PAW files. A threshold shift is the vacuum step of a blank, which is the same stack with a layer of HfO₂, less this stack's.", "check_against_measurements": "This method missed its check: for six elements, differences between mean shifts were 0.32 V off, where 0.25 was allowed and predicting no change gives 0.44. That supports a large change's direction, and not its size. The other quantities are unchecked. No measured shift was compared for Ca. No measured shift was compared for Nb.", "limits": "There is no silicon channel, gate metal or fixed charge, and the layer was put at the interface by hand. The potentials have no explicit long-range electrostatics. PET-MAD's energies favour large dipoles more than r²SCAN's do, so it probably exaggerates differences between layers. The slab's free faces can set its gap. The melt's height is fixed by an assumed volume for each oxide, which the added thickness mostly repeats.", "note": "This is one small glass. Its step scatters from glass to glass by 0.6 to 1.2 V, depending on the layer, so only the mean of many is a prediction. A state's shares are as the DFT code divides it among the atoms, and another division would give other shares.", "zero_of_the_shifts": "The blank only adds HfO₂ to HfO₂, which should shift nothing, yet its vacuum step lies 0.26 ± 0.05 V from that of the stack with no layer, for an unknown cause. So the zero of these shifts is unsure by about that much, and those from the blank were mostly more negative than the measured ones.", "threshold_shift_of_all_cells_V": {"mean": -0.289, "standard_error": 0.073, "cells": 126, "mean_from_the_stack_with_no_layer": -0.029}, "r2SCAN": {"vacuum_step_hafnia_less_silica_eV": -0.865, "slab_gap_eV": 3.58, "highest_filled_state_shares": {"Si": 0.0, "O": 0.96, "Hf": 0.02, "Nb": 0.02, "Ca": 0.01}, "lowest_empty_state_shares": {"Si": 0.0, "O": 0.33, "Hf": 0.07, "Nb": 0.6, "Ca": 0.0}, "threshold_shift_V": -0.679, "largest_force_left_eV_per_angstrom": 0.11, "dopants": {"Ca": {"effective_coordination_number": 3.95, "oxygen_bond_angstrom": 2.296, "share_of_its_oxygens_on_Si": 0.29, "share_of_its_oxygens_on_Hf": 0.29}, "Nb": {"effective_coordination_number": 4.84, "oxygen_bond_angstrom": 1.928, "share_of_its_oxygens_on_Si": 0.11, "share_of_its_oxygens_on_Hf": 0.75}}, "Si_O_Si_bridges": 46, "oxygens_on_one_Si": 4, "O_O_bonds": 0}, "structure_from_the_learned_potentials": {"cell_angstrom": [10.5, 10.5, 29.0], "elements": "Si O Si Si Si O O O O Si O O Si O O O O O Si O O Si O O Si Si O Si O Si O O O O Si O O Si O Si O O O Si Si O Si Si Si O Si O O O Si O O O O O O O O Si O O O O O Si O O Hf O Hf O O O O O O Hf O O O Hf Hf O Hf O O Hf Hf Hf O O Hf O Hf O O Hf Hf Hf O Hf O O O Hf O O Hf Hf Hf O O O O O O Hf O O Hf O O O O O O O O O O Hf O O Hf Hf O O O O O Nb O Ca Nb Ca O O O Nb O Nb O O O Nb O O O Nb O O O O O", "tags": "0000100111000100000111001101100111011011100001101100001110011011110010002212121222122121222221112111211221222211221221211221112222211111121111111111111111111111111111111", "positions_angstrom": [[8.664, 9.329, 6.031], [10.185, 8.838, 5.97], [7.684, 6.596, 5.884], [7.259, 2.282, 8.31], [8.857, 9.91, 13.062], [2.057, 10.131, 5.952], [5.978, 1.662, 7.517], [2.695, 5.511, 11.064], [7.522, 10.045, 13.992], [2.795, 2.377, 8.874], [9.453, 3.037, 5.038], [3.985, 9.291, 7.428], [4.941, 5.082, 6.058], [10.056, 10.403, 9.301], [10.035, 4.465, 7.287], [1.264, 8.725, 8.016], [8.048, 9.364, 7.551], [1.68, 3.224, 8.084], [7.469, 8.053, 8.351], [3.149, 9.942, 11.691], [3.558, 7.308, 9.231], [2.089, 10.228, 12.885], [6.226, 5.941, 5.541], [8.746, 0.332, 5.421], [5.266, 4.362, 8.975], [3.898, 6.418, 10.535], [8.416, 2.32, 7.195], [9.127, 0.844, 10.259], [4.16, 3.203, 9.12], [5.539, 1.998, 5.971], [4.389, 0.881, 5.7], [0.44, 6.314, 12.148], [8.84, 8.088, 9.39], [7.784, 1.369, 9.527], [3.386, 0.126, 6.742], [2.237, 2.03, 10.331], [0.51, 5.027, 9.73], [2.026, 5.938, 5.905], [8.65, 0.125, 11.619], [4.525, 9.089, 11.66], [6.753, 3.716, 8.905], [6.88, 1.986, 5.048], [7.811, 8.13, 5.283], [4.512, 8.522, 8.729], [0.859, 4.606, 8.201], [10.068, 2.11, 10.621], [1.007, 2.205, 11.358], [1.22, 8.806, 6.395], [1.117, 5.153, 11.239], [5.148, 5.379, 10.265], [9.922, 4.499, 5.658], [8.8, 5.603, 5.262], [1.813, 5.718, 7.506], [5.887, 7.891, 8.21], [0.298, 7.937, 12.099], [1.039, 3.714, 11.982], [5.387, 9.521, 12.92], [4.932, 5.23, 7.661], [3.539, 5.602, 5.439], [0.623, 8.31, 10.543], [1.173, 0.99, 12.396], [0.9, 5.006, 5.141], [4.964, 9.343, 10.076], [10.403, 8.815, 9.187], [7.09, 7.155, 13.714], [9.362, 8.418, 12.674], [4.967, 3.49, 5.747], [1.839, 7.519, 5.652], [1.334, 8.784, 13.016], [8.409, 1.913, 5.624], [7.998, 6.759, 7.499], [3.024, 1.074, 7.985], [6.236, 5.188, 22.437], [7.348, 3.438, 22.146], [4.62, 10.455, 19.854], [10.069, 10.436, 21.949], [0.562, 7.074, 18.444], [7.678, 1.689, 23.96], [10.178, 3.002, 15.062], [4.869, 1.686, 23.912], [10.068, 3.431, 21.944], [3.572, 10.435, 23.535], [7.329, 8.466, 16.28], [2.1, 10.435, 22.143], [7.349, 10.44, 22.147], [1.844, 8.735, 18.723], [0.984, 1.685, 22.426], [5.986, 5.264, 20.0], [0.986, 8.685, 22.428], [2.428, 8.686, 23.958], [2.427, 1.688, 23.951], [8.824, 3.436, 23.533], [0.986, 5.184, 22.427], [9.73, 3.404, 19.813], [8.616, 1.679, 19.977], [2.724, 3.554, 15.286], [6.237, 8.69, 22.435], [5.394, 3.723, 14.405], [9.659, 6.899, 19.845], [8.702, 5.12, 20.097], [4.82, 10.438, 21.952], [4.534, 7.056, 19.877], [1.953, 5.36, 18.554], [8.823, 10.438, 23.535], [7.68, 5.187, 23.962], [3.388, 0.114, 16.131], [10.122, 1.686, 23.905], [4.87, 5.187, 23.911], [2.098, 6.935, 22.144], [6.234, 1.689, 22.436], [3.335, 1.676, 20.087], [3.156, 0.027, 18.287], [3.572, 6.935, 23.536], [3.57, 3.435, 23.535], [9.68, 10.387, 19.846], [10.067, 6.934, 21.945], [4.87, 8.685, 23.908], [3.375, 8.791, 20.144], [2.427, 5.185, 23.957], [0.695, 1.701, 20.324], [5.922, 1.693, 20.275], [8.826, 6.936, 23.536], [7.68, 8.692, 23.962], [2.859, 3.377, 18.294], [4.454, 3.393, 19.808], [0.661, 10.443, 18.48], [4.819, 6.936, 21.952], [10.122, 5.184, 23.901], [4.819, 3.436, 21.953], [2.099, 3.437, 22.14], [10.122, 8.681, 23.904], [4.614, 1.662, 16.022], [5.952, 8.668, 20.261], [5.896, 10.456, 18.311], [6.337, 5.107, 16.802], [7.184, 8.761, 18.312], [0.739, 5.042, 20.174], [7.348, 6.939, 22.152], [7.197, 1.605, 18.404], [4.671, 3.73, 16.194], [8.04, 6.776, 18.36], [5.38, 7.555, 18.004], [1.81, 1.46, 16.705], [0.621, 8.72, 20.372], [0.372, 2.859, 18.171], [7.16, 5.08, 18.416], [7.777, 2.296, 13.566], [5.6, 5.62, 13.325], [6.412, 8.513, 14.658], [5.693, 1.427, 14.015], [4.885, 9.304, 15.827], [8.4, 10.415, 18.218], [2.808, 0.159, 14.241], [1.853, 1.606, 18.732], [4.378, 7.407, 11.737], [4.066, 7.392, 16.551], [8.611, 8.641, 19.922], [7.644, 1.637, 16.312], [3.023, 7.061, 18.499], [1.18, 3.287, 16.174], [0.95, 4.984, 16.844], [3.508, 5.194, 20.019], [9.826, 0.241, 14.092], [8.806, 1.706, 14.867], [4.805, 7.05, 14.854], [8.228, 3.504, 18.262], [3.674, 5.538, 16.727], [5.606, 3.151, 18.172], [2.547, 8.597, 16.613]]}, "structure_after_r2SCAN": {"cell_angstrom": [10.5, 10.5, 29.0], "elements": "Si O Si Si Si O O O O Si O O Si O O O O O Si O O Si O O Si Si O Si O Si O O O O Si O O Si O Si O O O Si Si O Si Si Si O Si O O O Si O O O O O O O O Si O O O O O Si O O Hf O Hf O O O O O O Hf O O O Hf Hf O Hf O O Hf Hf Hf O O Hf O Hf O O Hf Hf Hf O Hf O O O Hf O O Hf Hf Hf O O O O O O Hf O O Hf O O O O O O O O O O Hf O O Hf Hf O O O O O Nb O Ca Nb Ca O O O Nb O Nb O O O Nb O O O Nb O O O O O", "tags": "0000100111000100000111001101100111011011100001101100001110011011110010002212121222122121222221112111211221222211221221211221112222211111121111111111111111111111111111111", "positions_angstrom": [[8.664, 9.329, 6.031], [10.185, 8.838, 5.97], [7.684, 6.596, 5.884], [7.259, 2.282, 8.31], [8.798, 9.791, 12.976], [2.057, 10.131, 5.952], [5.978, 1.662, 7.517], [2.67, 5.454, 10.989], [7.446, 9.917, 13.871], [2.789, 2.372, 8.876], [9.453, 3.037, 5.038], [3.985, 9.291, 7.428], [4.941, 5.082, 6.058], [10.064, 10.386, 9.261], [10.035, 4.465, 7.287], [1.264, 8.725, 8.016], [8.048, 9.364, 7.551], [1.68, 3.224, 8.084], [7.469, 8.053, 8.351], [3.02, 9.847, 11.545], [3.551, 7.298, 9.191], [2.009, 10.164, 12.775], [6.226, 5.941, 5.541], [8.746, 0.332, 5.421], [5.26, 4.352, 8.97], [3.858, 6.394, 10.492], [8.416, 2.32, 7.195], [9.11, 0.804, 10.219], [4.159, 3.191, 9.126], [5.539, 1.998, 5.971], [4.389, 0.881, 5.7], [0.434, 6.248, 12.138], [8.836, 8.079, 9.383], [7.758, 1.335, 9.505], [3.386, 0.126, 6.742], [2.221, 2.008, 10.322], [0.471, 5.002, 9.72], [2.026, 5.938, 5.905], [8.634, 0.008, 11.526], [4.426, 9.06, 11.595], [6.751, 3.713, 8.91], [6.88, 1.986, 5.048], [7.811, 8.13, 5.283], [4.512, 8.522, 8.729], [0.859, 4.606, 8.201], [10.023, 2.094, 10.573], [0.959, 2.165, 11.316], [1.22, 8.806, 6.395], [1.1, 5.099, 11.221], [5.132, 5.37, 10.256], [9.922, 4.499, 5.658], [8.8, 5.603, 5.262], [1.813, 5.718, 7.506], [5.887, 7.891, 8.21], [0.262, 7.862, 12.068], [1.018, 3.662, 11.959], [5.262, 9.515, 12.853], [4.932, 5.23, 7.661], [3.539, 5.602, 5.439], [0.612, 8.252, 10.521], [1.074, 0.909, 12.302], [0.9, 5.006, 5.141], [4.956, 9.35, 10.058], [10.402, 8.797, 9.178], [6.995, 7.08, 13.481], [9.306, 8.298, 12.603], [4.967, 3.49, 5.747], [1.839, 7.519, 5.652], [1.27, 8.726, 12.996], [8.409, 1.913, 5.624], [7.998, 6.759, 7.499], [3.024, 1.074, 7.985], [6.044, 4.991, 22.21], [7.156, 3.241, 21.92], [4.441, 10.259, 19.641], [9.877, 10.239, 21.722], [0.393, 6.876, 18.225], [7.487, 1.492, 23.734], [9.997, 2.864, 14.892], [4.678, 1.488, 23.686], [9.876, 3.234, 21.718], [3.38, 10.238, 23.309], [7.203, 8.282, 16.096], [1.908, 10.238, 21.917], [7.158, 10.243, 21.92], [1.671, 8.54, 18.496], [0.792, 1.488, 22.199], [5.802, 5.081, 19.77], [0.794, 8.488, 22.202], [2.236, 8.489, 23.732], [2.235, 1.491, 23.725], [8.632, 3.238, 23.307], [0.794, 4.987, 22.2], [9.548, 3.218, 19.592], [8.436, 1.491, 19.761], [2.596, 3.343, 15.081], [6.045, 8.492, 22.208], [5.243, 3.549, 14.204], [9.48, 6.704, 19.622], [8.511, 4.927, 19.884], [4.628, 10.241, 21.726], [4.355, 6.856, 19.648], [1.769, 5.178, 18.337], [8.631, 10.241, 23.309], [7.489, 4.99, 23.736], [3.285, -0.045, 15.979], [9.93, 1.489, 23.678], [4.678, 4.99, 23.684], [1.906, 6.738, 21.918], [6.042, 1.492, 22.209], [3.148, 1.492, 19.881], [2.988, -0.156, 18.095], [3.381, 6.738, 23.31], [3.378, 3.238, 23.309], [9.508, 10.199, 19.618], [9.875, 6.737, 21.718], [4.678, 8.488, 23.682], [3.192, 8.591, 19.913], [2.235, 4.988, 23.73], [0.506, 1.504, 20.097], [5.732, 1.502, 20.049], [8.634, 6.739, 23.31], [7.488, 8.495, 23.735], [2.709, 3.182, 18.072], [4.271, 3.21, 19.591], [0.493, 10.256, 18.254], [4.627, 6.739, 21.725], [9.93, 4.987, 23.675], [4.627, 3.239, 21.726], [1.907, 3.24, 21.913], [9.93, 8.484, 23.678], [4.499, 1.494, 15.88], [5.767, 8.472, 20.039], [5.718, 10.26, 18.099], [6.233, 4.917, 16.555], [7.02, 8.572, 18.124], [0.548, 4.852, 19.949], [7.156, 6.742, 21.925], [7.015, 1.418, 18.199], [4.538, 3.557, 15.994], [7.891, 6.586, 18.143], [5.226, 7.336, 17.788], [1.654, 1.268, 16.502], [0.439, 8.524, 20.137], [0.23, 2.709, 17.955], [7.0, 4.889, 18.195], [7.621, 2.136, 13.367], [5.605, 5.437, 13.174], [6.295, 8.38, 14.491], [5.511, 1.287, 13.824], [4.747, 9.113, 15.661], [8.224, 10.229, 18.0], [2.807, 0.125, 14.065], [1.682, 1.421, 18.522], [4.299, 7.391, 11.688], [3.915, 7.211, 16.329], [8.432, 8.453, 19.716], [7.432, 1.488, 16.12], [2.857, 6.867, 18.25], [1.043, 3.105, 15.961], [0.835, 4.811, 16.602], [3.316, 5.009, 19.8], [9.749, 0.14, 13.989], [8.62, 1.574, 14.7], [4.724, 6.882, 14.652], [8.073, 3.316, 18.046], [3.557, 5.353, 16.494], [5.455, 3.0, 17.976], [2.403, 8.431, 16.395]]}, "run_times": ["melt and quench of 2 cells with the learned potential PET-MAD, 64 runs (169 atoms): 3,051 to 6,367 s each on 4 vCPUs (AMD EPYC).", "r²SCAN relaxation, 128 runs (169 atoms): 98 to 828 s each on 16 vCPUs (AMD EPYC, Intel Xeon).", "HSE06 single point, 3 runs (169 atoms): 492 to 898 s each on 16 vCPUs (AMD EPYC, Intel Xeon)."]}